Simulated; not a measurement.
{"material": "perovskite SrZrO₃ with 1 Ta for Zr and 1 N for O in 8 formula units, in the lowest arrangement found, stress-free", "wanted": "its permittivity, soft modes and gap, as a capacitor's dielectric", "series": ["perovskite SrMO₃ with 1 Ta for M and 1 N for O in 8 formula units, in the lowest arrangement found, stress-free: M changes", "perovskite AZrO₃ with 1 Ta for Zr and 1 N for O in 8 formula units, in the lowest arrangement found, stress-free: A changes", "perovskite SrZrO₃ with 1 M for Zr and 1 N for O in 8 formula units, in the lowest arrangement found, stress-free: M changes"], "method": "Plane-wave PAW DFT in VASP 6.6.1 (a patched build, r10), at 0 K and without spin, in a neutral periodic cell, Sr₈Zr₇TaO₂₃N. It has a cutoff of 600 eV, mostly the GW potentials, a correction for Pulay stress, and 8 k-points, moved a quarter of a step off Γ. The learned potential PET-MAD relaxed all 3 distinct arrangements of the added and missing atoms. It then searched for distortions from 40 shaken starts, and PBEsol relaxed its lowest 3 minima and went on from the lowest. Each functional relaxed the atoms and the lattice itself, and went on downhill wherever a vibration at Γ was unstable, alone or with a strain, whose stiffness was taken from the learned potential. So only distortions with this cell's period were tried. Force constants are by central differences: along all 117 directions in PBEsol, and along the soft and polar ones (20 in r²SCAN+rVV10 and 33 in the LDA) in the others, with PBEsol's between the rest. Optical permittivities and Born charges are by perturbation theory, which VASP doesn't have for meta-GGAs. So each permittivity that is labelled r²SCAN+rVV10 has that functional's structure and forces, but PBEsol's optical part and Born charges on that structure. For fields of 1 MV/cm, the atoms are relaxed at fixed strain under the field's forces on their zero-field Born charges, with the symmetry that the field leaves. Gaps are on a finer mesh through Γ. A hybrid's is for the r²SCAN+rVV10 structure, as PBEsol's gap there plus the hybrid's change from it on a coarse mesh. The dielectric-dependent hybrid is PBE0 with its share of exact exchange set to 1 over PBEsol's mean optical permittivity there.", "definitions": "Permittivities are relative and at fixed strain, for one domain with classical ions at 0 K, and have no part from moving walls, hopping defects or carriers. a, b and c are the conventional axes of the ideal perovskite structure, as this cell deforms them. Where it shears them, values along a, b and c are along the three perpendicular directions that lie nearest to them. A mean is a third of the trace. A numerical range is for every force constant being 0.1 eV/Å² stiffer or softer, and a permittivity is given as over a value where a direction that carries a dipole is too flat to resolve. The permittivity between two fields is the change in electric displacement over the change in field, each applied to the relaxed cell. An axis's soft mode is the lowest transverse vibration that gives at least a tenth of the ions' permittivity along it, or else the one that gives most. Where several give about a tenth, a slight change in the forces can change which that is. A negative frequency is an imaginary one. A polar distortion is one that allows a polarisation which the ions on their ideal sites wouldn't, and may be only a dopant's off-centring. Shifts are from the nearest ideal sites, less the anions' mean shift. Their polarisation has no part from the electrons, and includes that of the atoms that move around a dopant or vacancy, which isn't ferroelectricity. Space groups hold within 0.012 Å, and coordinations are Hoppe's effective ones. A cell's framework is the bonds of the cations on Zr's sites, up to 1.3 times each one's mean length. The cell counts as its phase while it keeps most of the ideal framework's bonds, gains few others, and keeps roughly its shape, so it may be tilted, distorted, or rebuilt around a dopant.", "known_errors": ["Against measurements, where the first method is judged by marks that were set beforehand. In these checks alone, a cell with any polar distortion counts as having a 1/ε of 0, since none of the measured crystals is ferroelectric.", "1/ε of zirconates, hafnates, scandates and like perovskites at room temperature, in r²SCAN+rVV10, PBEsol and the LDA: 22 values are off by a mean 10%, 13% and 11%, or with signs −2.5%, −8% and −2.3% (mark 20%). That passes.", "1/ε between undoped oxides or their axes, in r²SCAN+rVV10, PBEsol and the LDA: 20 changes are off by 23%, 24% and 26% of their mean size (mark 50%); the sign is right in 20, 20 and 20 of 20 (mark 80%). That passes. Scored again afterwards, with each polar cell's own permittivity: 20 changes are off by 24%, 26% and 26% of their mean size; the sign is right in 20, 19 and 20 of 20.", "1/ε with doping or alloying, in rutile, perovskites and MgO, where Al in rutile has only a sign, in r²SCAN+rVV10, PBEsol and the LDA: 7 changes are off by 132%, 122% and 136% of their mean size (mark 50%); the sign is right in 8, 5 and 7 of 10 (mark 80%). That misses. Scored again afterwards, with each polar cell's own permittivity: 7 changes are off by 62%, 72% and 63% of their mean size; the sign is right in 8, 6 and 7 of 10.", "The permittivity in a field has no check against measurements for such oxides.", "Undoped oxides' soft modes at room temperature, in r²SCAN+rVV10, PBEsol and the LDA: 11 values are off by a mean 17%, 27% and 15%, or with signs −14%, −27% and −9% (mark 15%). That misses.", "Undoped oxides' lattice constants at room temperature, in r²SCAN+rVV10, PBEsol and the LDA: 12 values are off by a mean 0.2%, 0.3% and 1.2%, or with signs −0.2%, −0.3% and −1.2% (mark 0.5%). That passes.", "Undoped oxides' optical permittivity, which for the first method is PBEsol's on its structure, in r²SCAN+rVV10, PBEsol and the LDA: 7 values are off by a mean 15%, 16% and 15%, or with signs 15%, 16% and 15% (mark 10%). That misses.", "Undoped oxides' gaps, mostly optical ones, in HSE06, the dielectric-dependent hybrid, r²SCAN+rVV10, PBEsol and the LDA: 18 values are off by a mean 8%, 6%, 29%, 42% and 40%, or with signs −2.6%, 3.0%, −29%, −42% and −40% (mark 10%); 11 changes are off by 38%, 20%, 38%, 48% and 43% of their mean size (mark 50%); the sign is right in 10, 11, 10, 9 and 10 of 11 (mark 80%). That passes.", "A ferroelectric cell's permittivity is that of one frozen domain. So a dopant or strain that makes it more polar can lower it here, and yet raise it at room temperature, by bringing the Curie point nearer. No such permittivity has a check against measurements.", "A finer k-mesh moved a soft mode's force constant by up to 0.1 eV/Å² in rutile, anatase and SrTiO₃, which is about 3% of a permittivity of 100, and 30% of one of 1,000. Equivalent axes can differ by as much. Four cases were repeated whole on finer meshes, which moved their gaps by under 1%.", "In the first 63 repeats in Quantum ESPRESSO, with other potentials, PBEsol's 1/ε differed by a median 3%. Soft crystals differed more: KTaO₃'s permittivity was about 330 here and 2,500 there, and BaO's 109 and 75.", "A doped cell is one arrangement, and not an average over them. So the arrangement, and the cell's shape, can decide the sign of a change, and of a trend with the share.", "The learned potential slightly favours polar forms. Of the first 135 cells that were searched again from another seed, two ended lower, by 1 and 4 meV per formula unit. "], "doubts": ["Some of these results are doubtful; see the notes after them."], "static_permittivity_along_a_b_c": {"r²SCAN+rVV10": [38.4, 36.5, 37.5]}, "mean_static_permittivity": {"r²SCAN+rVV10": 37.5}, "principal_static_permittivities": {"r²SCAN+rVV10": [33.7, 36.9, 41.7]}, "soft_mode_along_a_b_c_per_cm": {"r²SCAN+rVV10": [212, 222, 202]}, "its_share_of_the_ions'_permittivity": {"r²SCAN+rVV10": [0.2, 0.11, 0.15]}, "gap_eV": {"r²SCAN+rVV10": 3.31, "HSE06": 4.32, "dielectric-dependent hybrid": 4.69}, "dielectric-dependent_hybrid's_share_of_exact_exchange": 0.206, "space_group": {"r²SCAN+rVV10": "P1, with a polar distortion", "PBEsol": "P1, with a polar distortion", "LDA": "P1, with a polar distortion"}, "a_b_c_A": {"r²SCAN+rVV10": [4.076, 4.115, 4.083]}, "angles_deg": {"r²SCAN+rVV10": [89.7, 90.0, 90.0]}, "volume_per_formula_unit_A3": {"r²SCAN+rVV10": 68.49}, "mean_polar_shift_of_Zr_along_a_b_c_A": {"r²SCAN+rVV10": [-0.002, 0.012, 0.003]}, "polarisation_of_the_ions'_shifts_by_formal_charges_uC_per_cm2": {"r²SCAN+rVV10": 3.8}, "mean_angle_at_the_anions_that_join_octahedra_deg": {"r²SCAN+rVV10": 156.9}, "what_explains_them_in_r²SCAN+rVV10": {"by_element": {"Sr": {"mean_bond_A": 2.686, "shortest_bond_A": 2.488, "coordination": 8.0, "largest_shift_A": 0.2}, "Zr": {"mean_bond_A": 2.096, "shortest_bond_A": 2.076, "coordination": 6.0, "largest_shift_A": 0.03}, "Ta": {"mean_bond_A": 2.012, "shortest_bond_A": 1.894, "coordination": 5.7, "largest_shift_A": 0.12}, "O": {"largest_shift_A": 0.5}, "N": {"largest_shift_A": 0.33}}, "framework's_bonds": {"ideal": 48, "lost": 0, "new": 0}, "valence_edge": {"over_the_mean_potential_at_the_oxygen_cores_eV": 122.27, "elements'_shares": {"O": 0.46, "N": 0.4, "Ta": 0.1}}, "conduction_edge": {"over_the_mean_potential_at_the_oxygen_cores_eV": 125.58, "elements'_shares": {"Zr": 0.53, "Ta": 0.35, "O": 0.06, "Sr": 0.06}}}, "changes": {"from": "perovskite SrZrO₃, stress-free", "1000 over the mean static permittivity": {"r²SCAN+rVV10": -2.4, "methods_agree_on_the_sign": "yes"}, "the permittivity between fields of ±1 MV/cm along the most polarisable axis": {"r²SCAN+rVV10": 2.3, "methods_agree_on_the_sign": "yes"}, "the gap, in eV": {"r²SCAN+rVV10": -0.99, "HSE06": -1.03, "dielectric-dependent hybrid": -1.08, "methods_agree_on_the_sign": "yes"}}, "r²SCAN+rVV10_structure": {"cell_A": [[8.153, 0.001, 0.001], [0.001, 8.231, 0.02], [0.001, 0.02, 8.166]], "fractional_positions": {"Sr": "0.9994 0.0206 0.0114; 0.0011 0.0093 0.5160; 0.0019 0.5114 0.0168; 0.0044 0.5157 0.5136; 0.4995 0.9871 0.9883; 0.4971 0.9888 0.4881; 0.4969 0.4919 0.9774; 0.4961 0.4861 0.4941", "Zr": "0.2509 0.2511 0.2497; 0.2498 0.2507 0.7497; 0.2499 0.7497 0.2496; 0.7493 0.2517 0.2508; 0.7505 0.2499 0.7496; 0.7498 0.7505 0.2506; 0.7502 0.7487 0.7502", "Ta": "0.2465 0.7629 0.7524", "O": "0.2054 0.2810 0.0001; 0.0005 0.2046 0.2824; 0.2899 0.9991 0.2210; 0.2967 0.2241 0.4984; 0.9995 0.2718 0.6979; 0.2847 0.7163 0.9938; 0.0008 0.7818 0.2059; 0.2095 0.5012 0.2785; 0.2128 0.7721 0.5058; 0.0062 0.7075 0.7774; 0.2816 0.5032 0.7204; 0.7953 0.2836 0.9997; 0.5003 0.2983 0.2146; 0.7110 0.0003 0.2154; 0.7052 0.2141 0.5001; 0.5012 0.2287 0.8003; 0.7809 0.9978 0.7860; 0.7121 0.7133 0.9997; 0.4990 0.7215 0.2956; 0.7911 0.5010 0.2860; 0.7884 0.7865 0.5013; 0.4941 0.7764 0.7210; 0.7191 0.4996 0.7137", "N": "0.2215 0.9903 0.7768"}}, "notes_on_the_results": {"doubts": ["In r²SCAN+rVV10, PBEsol and the LDA the cell is polar, so its permittivity may be a frozen ferroelectric's, and far from that at room temperature."]}, "run_times": ["a search with the learned potential PET-MAD (40 atoms): 177 s on 16 vCPUs (AMD EPYC).", "PBEsol relaxation in VASP, 4 runs (40 atoms): 310 to 441 s each on 32 vCPUs (AMD EPYC).", "PBEsol forces on displaced atoms in VASP, 13 runs (40 atoms): 1,038 to 2,846 s each on 32 vCPUs (AMD EPYC, Intel Xeon).", "r²SCAN+rVV10 relaxation in VASP (40 atoms): 1,375 s on 32 vCPUs (Intel Xeon).", "PBEsol permittivity and Born charges by perturbation theory in VASP, 2 runs (40 atoms): 1,160 to 2,106 s each on 32 vCPUs (AMD EPYC).", "r²SCAN+rVV10 forces on displaced atoms in VASP, 9 runs (40 atoms): 634 to 1,336 s each on 32 vCPUs (AMD EPYC, Intel Xeon).", "r²SCAN+rVV10 relaxation under constant forces in VASP, 2 runs (40 atoms): 997 to 1,362 s each on 32 vCPUs (Intel Xeon).", "r²SCAN+rVV10 levels on a fine mesh in VASP (40 atoms): 682 s on 32 vCPUs (AMD EPYC).", "PBEsol relaxation under constant forces in VASP, 2 runs (40 atoms): 236 to 426 s each on 32 vCPUs (AMD EPYC, Intel Xeon).", "PBEsol levels on a fine mesh in VASP, 2 runs (40 atoms): 627 to 741 s each on 32 vCPUs (AMD EPYC).", "LDA relaxation in VASP (40 atoms): 589 s on 32 vCPUs (AMD EPYC).", "LDA forces on displaced atoms in VASP, 11 runs (40 atoms): 266 to 1,510 s each on 32 vCPUs (AMD EPYC, Intel Xeon).", "LDA permittivity and Born charges by perturbation theory in VASP (40 atoms): 2,060 s on 32 vCPUs (AMD EPYC).", "LDA relaxation under constant forces in VASP, 2 runs (40 atoms): 249 to 276 s each on 32 vCPUs (AMD EPYC, Intel Xeon).", "LDA levels on a fine mesh in VASP (40 atoms): 642 s on 32 vCPUs (AMD EPYC).", "HSE06 single point in VASP (40 atoms): 1,868 s on 32 vCPUs (AMD EPYC).", "dielectric-dependent hybrid single point in VASP (40 atoms): 1,253 s on 32 vCPUs (Intel Xeon)."]}